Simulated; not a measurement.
{"material": "amorphous Zr₀.₈Mg₀.₂O₁.₈ on 4H-SiC", "family": "amorphous insulators on GaN and silicon carbide", "design": {"channel": "4H-SiC", "host": "Zr", "guest": "Mg", "share": 0.2, "nitrogen": 0}, "what": "one periodic stack of amorphous Zr₀.₈Mg₀.₂O₁.₈ and 4H-SiC(0001), with two interfaces", "formula": "Mg7Zr28C120H24O75Si120", "method": "Quenched from the melt with the learned potential PET-MAD, and partly relaxed in r²SCAN with the channel's inner planes held. The barriers use this stack's line-up, HSE06 edges for the channel, and dielectric-dependent PBE0 edges for the vibrating glass. The channel is two mirrored halves, whose backs are capped with hydrogen and face each other across a gap.", "check_against_measurements": {"summary": "Barriers for holes were compared with 18 photoemission values from three groups, mostly of simple oxides on GaN. A change of insulator within one group's values was 0.63 eV off, against 1.03 eV for predicting no change, but among the metal oxides alone it was hardly better than predicting no change. Barriers for electrons failed the same check (1.6 eV off, no better than no change), and oxynitrides, the interface's own dipole and the other properties are unchecked.", "properties": {"barrier for holes": {"bar": "missed, with an error in a change of 0.63 eV, where 0.5 was allowed and predicting no change gives 1.03", "least_change_taken_as_resolved": "0.65 eV"}}, "failed": {"barrier for electrons": "an error in a change of 1.63 eV, against a bar of 0.50 and 1.60 for predicting no change"}}, "known_limit": "Against 12 measured cases on GaN and SiC, ten of this method's conduction edges were within about 0.8 eV, as often high as low. MgO's was about 3 eV too low, and that of an oxide of Al and Ti 1.5 eV too high. So a change in the barrier for electrons between insulators was no better than predicting none.", "caveats": ["By our own rule, a cell is partly crystallised if its cations' strongest Bragg peak is over half a perfect crystal's. Glassy ones have 0.15 to 0.4 of it, and some lie between.", "The hybrid's gaps of these glasses can miss those of real films by about 2 eV either way. Silica's is 9.9 eV against a measured 8.9 (Afanas'ev and Stesmans, 2000), and MgO's barriers on GaN are 2.3 eV for holes and 0.1 for electrons, against a measured 1.2 and 2.8 (Supardan and colleagues, 2019)."], "quench_ps": 13.8, "partly_crystallised": false, "strongest_bragg_peak_of_the_cations": 0.479, "barriers_ev": {"electrons": 0.437, "holes": 2.302}, "r2scan_gap_at_one_k_point_ev": 2.911, "largest_force_left_ev_angstrom": 0.092, "structure_from_learned_potential": {"lattice_angstrom": [[9.228, 5.328, 0.0], [-9.228, 5.328, 0.0], [0.0, 0.0, 43.735]], "sites_fractional": [["Si", 0.9995, 0.5044, 0.6274], ["Si", 0.1726, 0.8402, 0.6256], ["Si", 0.0016, 0.9989, 0.6263], ["Si", 0.1694, 0.3373, 0.6267], ["Si", 0.3336, 0.6665, 0.6264], ["Si", 0.3372, 0.1713, 0.6256], ["Si", 0.5003, 0.503, 0.6276], ["Si", 0.6695, 0.837, 0.628], ["Si", 0.5042, 0.0014, 0.626], ["Si", 0.6679, 0.3354, 0.6277], ["Si", 0.8366, 0.6713, 0.6286], ["Si", 0.835, 0.1676, 0.6283], ["C", 0.1679, 0.6694, 0.6125], ["C", 0.3382, 0.0045, 0.6116], ["C", 0.1676, 0.1683, 0.6125], ["C", 0.3347, 0.502, 0.6118], ["C", 0.5013, 0.8332, 0.6127], ["C", 0.5031, 0.3375, 0.6126], ["C", 0.6692, 0.6696, 0.6138], ["C", 0.8359, 0.0021, 0.6127], ["C", 0.67, 0.1696, 0.6128], ["C", 0.8333, 0.5031, 0.6131], ["C", 0.0023, 0.8339, 0.6123], ["C", 0.0006, 0.3366, 0.6137], ["Si", 0.1666, 0.6668, 0.5692], ["Si", 0.3342, 0.0008, 0.5687], ["Si", 0.1665, 0.1669, 0.5691], ["Si", 0.3336, 0.5004, 0.569], ["Si", 0.5003, 0.833, 0.5693], ["Si", 0.5008, 0.3343, 0.5693], ["Si", 0.6672, 0.6672, 0.5699], ["Si", 0.8336, 0.0004, 0.5694], ["Si", 0.6675, 0.1674, 0.5694], ["Si", 0.8331, 0.5006, 0.5696], ["Si", 0.9998, 0.8329, 0.5691], ["Si", 0.9997, 0.3338, 0.5697], ["C", 0.1667, 0.5, 0.5548], ["C", 0.3333, 0.8333, 0.5548], ["C", 0.1667, 1.0, 0.5548], ["C", 0.3333, 0.3333, 0.5548], ["C", 0.5, 0.6667, 0.5548], ["C", 0.5, 0.1667, 0.5548], ["C", 0.6667, 0.5, 0.5548], ["C", 0.8333, 0.8333, 0.5548], ["C", 0.6667, 1.0, 0.5548], ["C", 0.8333, 0.3333, 0.5548], ["C", 0.0, 0.6667, 0.5548], ["C", 0.0, 0.1667, 0.5548], ["Si", 0.1667, 0.5, 0.5115], ["Si", 0.3333, 0.8333, 0.5115], ["Si", 0.1667, 1.0, 0.5115], ["Si", 0.3333, 0.3333, 0.5115], ["Si", 0.5, 0.6667, 0.5115], ["Si", 0.5, 0.1667, 0.5115], ["Si", 0.6667, 0.5, 0.5115], ["Si", 0.8333, 0.8333, 0.5115], ["Si", 0.6667, 1.0, 0.5115], ["Si", 0.8333, 0.3333, 0.5115], ["Si", 0.0, 0.6667, 0.5115], ["Si", 0.0, 0.1667, 0.5115], ["C", 0.1667, 0.6667, 0.497], ["C", 0.3333, 0.0, 0.497], ["C", 0.1667, 0.1667, 0.497], ["C", 0.3333, 0.5, 0.497], ["C", 0.5, 0.8333, 0.497], ["C", 0.5, 0.3333, 0.497], ["C", 0.6667, 0.6667, 0.497], ["C", 0.8333, 0.0, 0.497], ["C", 0.6667, 0.1667, 0.497], ["C", 0.8333, 0.5, 0.497], ["C", 0.0, 0.8333, 0.497], ["C", 0.0, 0.3333, 0.497], ["Si", 0.1667, 0.6667, 0.4539], ["Si", 0.3333, 0.0, 0.4539], ["Si", 0.1667, 0.1667, 0.4539], ["Si", 0.3333, 0.5, 0.4539], ["Si", 0.5, 0.8333, 0.4539], ["Si", 0.5, 0.3333, 0.4539], ["Si", 0.6667, 0.6667, 0.4539], ["Si", 0.8333, 0.0, 0.4539], ["Si", 0.6667, 0.1667, 0.4539], ["Si", 0.8333, 0.5, 0.4539], ["Si", 0.0, 0.8333, 0.4539], ["Si", 0.0, 0.3333, 0.4539], ["C", 1.0, 0.5, 0.4396], ["C", 0.1667, 0.8333, 0.4396], ["C", 0.0, 0.0, 0.4396], ["C", 0.1667, 0.3333, 0.4396], ["C", 0.3333, 0.6667, 0.4396], ["C", 0.3333, 0.1667, 0.4396], ["C", 0.5, 0.5, 0.4396], ["C", 0.6667, 0.8333, 0.4396], ["C", 0.5, 1.0, 0.4396], ["C", 0.6667, 0.3333, 0.4396], ["C", 0.8333, 0.6667, 0.4396], ["C", 0.8333, 0.1667, 0.4396], ["Si", 1.0, 0.5, 0.3963], ["Si", 0.1667, 0.8333, 0.3963], ["Si", 0.0, 0.0, 0.3963], ["Si", 0.1667, 0.3333, 0.3963], ["Si", 0.3333, 0.6667, 0.3963], ["Si", 0.3333, 0.1667, 0.3963], ["Si", 0.5, 0.5, 0.3963], ["Si", 0.6667, 0.8333, 0.3963], ["Si", 0.5, 1.0, 0.3963], ["Si", 0.6667, 0.3333, 0.3963], ["Si", 0.8333, 0.6667, 0.3963], ["Si", 0.8333, 0.1667, 0.3963], ["C", 0.1667, 0.6667, 0.3819], ["C", 0.3333, 0.0, 0.3819], ["C", 0.1667, 0.1667, 0.3819], ["C", 0.3333, 0.5, 0.3819], ["C", 0.5, 0.8333, 0.3819], ["C", 0.5, 0.3333, 0.3819], ["C", 0.6667, 0.6667, 0.3819], ["C", 0.8333, 0.0, 0.3819], ["C", 0.6667, 0.1667, 0.3819], ["C", 0.8333, 0.5, 0.3819], ["C", 0.0, 0.8333, 0.3819], ["C", 0.0, 0.3333, 0.3819], ["H", 0.1667, 0.6667, 0.3574], ["H", 0.3333, 0.0, 0.3574], ["H", 0.1667, 0.1667, 0.3574], ["H", 0.3333, 0.5, 0.3574], ["H", 0.5, 0.8333, 0.3574], ["H", 0.5, 0.3333, 0.3574], ["H", 0.6667, 0.6667, 0.3574], ["H", 0.8333, 0.0, 0.3574], ["H", 0.6667, 0.1667, 0.3574], ["H", 0.8333, 0.5, 0.3574], ["H", 0.0, 0.8333, 0.3574], ["H", 0.0, 0.3333, 0.3574], ["Si", 0.9985, 0.4942, 0.0002], ["Si", 0.1655, 0.8314, 0.9988], ["Si", 0.998, 0.9981, 0.999], ["Si", 0.1615, 0.33, 0.9987], ["Si", 0.3305, 0.664, 0.9995], ["Si", 0.3311, 0.1644, 0.9982], ["Si", 0.4939, 0.4949, 0.9985], ["Si", 0.663, 0.8304, 0.0003], ["Si", 0.4943, 0.9966, 0.0006], ["Si", 0.6618, 0.3301, 1.0], ["Si", 0.8297, 0.6667, 0.0001], ["Si", 0.8258, 0.1606, 0.0014], ["C", 0.164, 0.664, 0.0137], ["C", 0.3291, 0.9983, 0.0142], ["C", 0.1648, 0.1652, 0.0131], ["C", 0.329, 0.4967, 0.0134], ["C", 0.4964, 0.8307, 0.0143], ["C", 0.4964, 0.3307, 0.0137], ["C", 0.6614, 0.6621, 0.0139], ["C", 0.8313, 0.9966, 0.0146], ["C", 0.6613, 0.1642, 0.0147], ["C", 0.8311, 0.4982, 0.0134], ["C", 0.9984, 0.8316, 0.0136], ["C", 0.9959, 0.3281, 0.0146], ["Si", 0.1663, 0.6665, 0.0572], ["Si", 0.3324, 0.9999, 0.0573], ["Si", 0.1665, 0.1665, 0.0569], ["Si", 0.3326, 0.4993, 0.0571], ["Si", 0.4992, 0.8327, 0.0575], ["Si", 0.4991, 0.3328, 0.0572], ["Si", 0.6655, 0.6655, 0.0573], ["Si", 0.8334, 0.9994, 0.0576], ["Si", 0.6655, 0.1663, 0.0578], ["Si", 0.833, 0.4999, 0.0573], ["Si", 1.0, 0.8332, 0.0572], ["Si", 0.9998, 0.3325, 0.0576], ["C", 0.1667, 0.5, 0.0718], ["C", 0.3333, 0.8333, 0.0718], ["C", 0.1667, 1.0, 0.0718], ["C", 0.3333, 0.3333, 0.0718], ["C", 0.5, 0.6667, 0.0718], ["C", 0.5, 0.1667, 0.0718], ["C", 0.6667, 0.5, 0.0718], ["C", 0.8333, 0.8333, 0.0718], ["C", 0.6667, 1.0, 0.0718], ["C", 0.8333, 0.3333, 0.0718], ["C", 0.0, 0.6667, 0.0718], ["C", 0.0, 0.1667, 0.0718], ["Si", 0.1667, 0.5, 0.1151], ["Si", 0.3333, 0.8333, 0.1151], ["Si", 0.1667, 1.0, 0.1151], ["Si", 0.3333, 0.3333, 0.1151], ["Si", 0.5, 0.6667, 0.1151], ["Si", 0.5, 0.1667, 0.1151], ["Si", 0.6667, 0.5, 0.1151], ["Si", 0.8333, 0.8333, 0.1151], ["Si", 0.6667, 1.0, 0.1151], ["Si", 0.8333, 0.3333, 0.1151], ["Si", 0.0, 0.6667, 0.1151], ["Si", 0.0, 0.1667, 0.1151], ["C", 0.1667, 0.6667, 0.1296], ["C", 0.3333, 0.0, 0.1296], ["C", 0.1667, 0.1667, 0.1296], ["C", 0.3333, 0.5, 0.1296], ["C", 0.5, 0.8333, 0.1296], ["C", 0.5, 0.3333, 0.1296], ["C", 0.6667, 0.6667, 0.1296], ["C", 0.8333, 0.0, 0.1296], ["C", 0.6667, 0.1667, 0.1296], ["C", 0.8333, 0.5, 0.1296], ["C", 0.0, 0.8333, 0.1296], ["C", 0.0, 0.3333, 0.1296], ["Si", 0.1667, 0.6667, 0.1727], ["Si", 0.3333, 0.0, 0.1727], ["Si", 0.1667, 0.1667, 0.1727], ["Si", 0.3333, 0.5, 0.1727], ["Si", 0.5, 0.8333, 0.1727], ["Si", 0.5, 0.3333, 0.1727], ["Si", 0.6667, 0.6667, 0.1727], ["Si", 0.8333, 0.0, 0.1727], ["Si", 0.6667, 0.1667, 0.1727], ["Si", 0.8333, 0.5, 0.1727], ["Si", 0.0, 0.8333, 0.1727], ["Si", 0.0, 0.3333, 0.1727], ["C", 1.0, 0.5, 0.187], ["C", 0.1667, 0.8333, 0.187], ["C", 0.0, 0.0, 0.187], ["C", 0.1667, 0.3333, 0.187], ["C", 0.3333, 0.6667, 0.187], ["C", 0.3333, 0.1667, 0.187], ["C", 0.5, 0.5, 0.187], ["C", 0.6667, 0.8333, 0.187], ["C", 0.5, 1.0, 0.187], ["C", 0.6667, 0.3333, 0.187], ["C", 0.8333, 0.6667, 0.187], ["C", 0.8333, 0.1667, 0.187], ["Si", 1.0, 0.5, 0.2303], ["Si", 0.1667, 0.8333, 0.2303], ["Si", 0.0, 0.0, 0.2303], ["Si", 0.1667, 0.3333, 0.2303], ["Si", 0.3333, 0.6667, 0.2303], ["Si", 0.3333, 0.1667, 0.2303], ["Si", 0.5, 0.5, 0.2303], ["Si", 0.6667, 0.8333, 0.2303], ["Si", 0.5, 1.0, 0.2303], ["Si", 0.6667, 0.3333, 0.2303], ["Si", 0.8333, 0.6667, 0.2303], ["Si", 0.8333, 0.1667, 0.2303], ["C", 0.1667, 0.6667, 0.2447], ["C", 0.3333, 0.0, 0.2447], ["C", 0.1667, 0.1667, 0.2447], ["C", 0.3333, 0.5, 0.2447], ["C", 0.5, 0.8333, 0.2447], ["C", 0.5, 0.3333, 0.2447], ["C", 0.6667, 0.6667, 0.2447], ["C", 0.8333, 0.0, 0.2447], ["C", 0.6667, 0.1667, 0.2447], ["C", 0.8333, 0.5, 0.2447], ["C", 0.0, 0.8333, 0.2447], ["C", 0.0, 0.3333, 0.2447], ["H", 0.1667, 0.6667, 0.2692], ["H", 0.3333, 0.0, 0.2692], ["H", 0.1667, 0.1667, 0.2692], ["H", 0.3333, 0.5, 0.2692], ["H", 0.5, 0.8333, 0.2692], ["H", 0.5, 0.3333, 0.2692], ["H", 0.6667, 0.6667, 0.2692], ["H", 0.8333, 0.0, 0.2692], ["H", 0.6667, 0.1667, 0.2692], ["H", 0.8333, 0.5, 0.2692], ["H", 0.0, 0.8333, 0.2692], ["H", 0.0, 0.3333, 0.2692], ["O", 0.4873, 0.4817, 0.7808], ["Zr", 0.9529, 0.7256, 0.8702], ["O", 0.5645, 0.2592, 0.8451], ["O", 0.6611, 0.332, 0.9617], ["O", 0.1783, 0.4658, 0.8368], ["O", 0.6764, 0.8523, 0.6652], ["Zr", 0.7002, 0.2176, 0.7578], ["O", 0.154, 0.8704, 0.7952], ["O", 0.31, 0.67, 0.899], ["O", 0.9669, 0.5692, 0.8988], ["Mg", 0.6377, 0.1334, 0.935], ["O", 0.19, 0.8539, 0.6634], ["O", 0.847, 0.6795, 0.6666], ["Zr", 0.4522, 0.2994, 0.8089], ["O", 0.1189, 0.7091, 0.8496], ["O", 0.4167, 0.9547, 0.843], ["O", 0.4159, 0.7199, 0.8337], ["O", 0.8401, 0.3962, 0.7321], ["O", 0.1838, 0.5408, 0.7176], ["Zr", 0.052, 0.464, 0.7555], ["Zr", 0.7957, 0.4971, 0.6961], ["O", 0.9854, 0.0853, 0.7131], ["Zr", 0.2433, 0.2987, 0.8677], ["Zr", 0.2773, 0.0019, 0.7567], ["Zr", 0.0945, 0.1797, 0.7537], ["O", 0.6709, 0.3413, 0.6654], ["O", 0.9462, 0.8772, 0.8437], ["Zr", 0.4656, 0.3326, 0.9272], ["O", 0.2682, 0.169, 0.9007], ["O", 0.1793, 0.8387, 0.9612], ["O", 0.4922, 0.1453, 0.7332], ["O", 0.0011, 0.6879, 0.7153], ["O", 0.0073, 0.9905, 0.664], ["Zr", 0.8438, 0.5082, 0.9384], ["O", 0.939, 0.2473, 0.7525], ["O", 0.9056, 0.3587, 0.8538], ["O", 0.6565, 0.5127, 0.7222], ["O", 0.3283, 0.6651, 0.9617], ["Mg", 0.3088, 0.5077, 0.9332], ["O", 0.9982, 0.993, 0.9614], ["O", 0.895, 0.0563, 0.9099], ["O", 0.486, 0.5039, 0.6647], ["O", 0.3327, 0.166, 0.9604], ["O", 0.2666, 0.6616, 0.778], ["Zr", 0.7759, 0.0017, 0.6976], ["Mg", 0.8046, 0.5111, 0.8033], ["O", 0.997, 0.5227, 0.6653], ["Zr", 0.813, 0.8538, 0.9312], ["O", 0.9691, 0.8304, 0.9092], ["Zr", 0.969, 0.8889, 0.7972], ["Zr", 0.1677, 0.6857, 0.6909], ["O", 0.6834, 0.4728, 0.9085], ["O", 0.7876, 0.8197, 0.7221], ["O", 0.6697, 0.8295, 0.9633], ["O", 0.3397, 0.1724, 0.6633], ["Zr", 0.1122, 0.528, 0.8735], ["O", 0.3969, 0.4406, 0.9014], ["Zr", 0.3423, 0.8311, 0.9317], ["Mg", 0.5933, 0.9894, 0.8164], ["O", 0.9918, 0.4798, 0.9625], ["Zr", 0.9804, 0.8682, 0.7047], ["O", 0.5076, 0.0034, 0.6634], ["Zr", 0.4628, 0.8183, 0.7489], ["Mg", 0.1599, 0.9914, 0.9332], ["O", 0.4793, 0.6596, 0.7252], ["Zr", 0.2732, 0.7921, 0.816], ["Zr", 0.3414, 0.4951, 0.6955], ["O", 0.5598, 0.7602, 0.7807], ["O", 0.5364, 0.9406, 0.9085], ["O", 0.2595, 0.9171, 0.9027], ["O", 0.1645, 0.3763, 0.782], ["O", 0.2554, 0.3162, 0.7214], ["O", 0.2873, 0.1546, 0.8413], ["O", 0.684, 0.7708, 0.8942], ["O", 0.4766, 0.4806, 0.961], ["O", 0.1265, 0.3793, 0.9007], ["Zr", 0.3641, 0.5518, 0.8032], ["O", 0.2115, 0.0243, 0.7115], ["O", 0.8168, 0.2982, 0.9146], ["Zr", 0.3802, 0.0823, 0.8724], ["O", 0.0523, 0.9519, 0.7532], ["O", 0.0352, 0.1893, 0.8505], ["O", 0.1808, 0.3402, 0.6639], ["O", 0.4013, 0.4279, 0.8355], ["Zr", 0.6426, 0.6438, 0.7519], ["Zr", 0.9661, 0.2458, 0.9308], ["O", 0.8114, 0.1529, 0.9642], ["O", 0.753, 0.1612, 0.7985], ["O", 0.3182, 0.6536, 0.6644], ["O", 0.5366, 0.2013, 0.9038], ["O", 0.8305, 0.1563, 0.6657], ["O", 0.2941, 0.1755, 0.7766], ["O", 0.8104, 0.6904, 0.7839], ["O", 0.9739, 0.0804, 0.7941], ["O", 0.4878, 0.9927, 0.9632], ["O", 0.3211, 0.8573, 0.7203], ["Mg", 0.1686, 0.1723, 0.6859], ["O", 0.1509, 0.3324, 0.9608], ["Zr", 0.5362, 0.8091, 0.8757], ["Zr", 0.7316, 0.3617, 0.8742], ["Zr", 0.4039, 0.0619, 0.6922], ["O", 0.4328, 0.9533, 0.7817], ["O", 0.8278, 0.6688, 0.9618], ["O", 0.7961, 0.5507, 0.8479], ["O", 0.9575, 0.4655, 0.7942], ["Mg", 0.8792, 0.0015, 0.8652], ["Zr", 0.9695, 0.2749, 0.8161], ["O", 0.6362, 0.334, 0.7848], ["O", 0.6913, 0.9617, 0.8504], ["O", 0.6464, 0.0065, 0.732]]}, "structure_after_r2scan": {"lattice_angstrom": [[9.228, 5.328, 0.0], [-9.228, 5.328, 0.0], [0.0, 0.0, 43.735]], "sites_fractional": [["Si", 0.0011, 0.5038, 0.6277], ["Si", 0.1717, 0.8391, 0.6257], ["Si", 0.0018, 0.9981, 0.6261], ["Si", 0.1705, 0.3371, 0.6267], ["Si", 0.3349, 0.6661, 0.6261], ["Si", 0.3381, 0.1709, 0.6254], ["Si", 0.5015, 0.5024, 0.6272], ["Si", 0.6701, 0.8362, 0.6277], ["Si", 0.5035, 0.0003, 0.626], ["Si", 0.6684, 0.3339, 0.6276], ["Si", 0.8371, 0.6701, 0.6284], ["Si", 0.8357, 0.1664, 0.6282], ["C", 0.1688, 0.6691, 0.6126], ["C", 0.3378, 0.0035, 0.6117], ["C", 0.1682, 0.1679, 0.6126], ["C", 0.3356, 0.5016, 0.6117], ["C", 0.502, 0.8331, 0.6127], ["C", 0.5041, 0.3369, 0.6125], ["C", 0.67, 0.6691, 0.6137], ["C", 0.8363, 0.0014, 0.6126], ["C", 0.6701, 0.1682, 0.613], ["C", 0.8342, 0.5018, 0.6134], ["C", 0.0023, 0.8333, 0.6122], ["C", 0.0014, 0.3359, 0.6139], ["Si", 0.1667, 0.6667, 0.5692], ["Si", 0.3341, 0.0005, 0.5688], ["Si", 0.1666, 0.1668, 0.5692], ["Si", 0.3337, 0.5002, 0.5689], ["Si", 0.5004, 0.8329, 0.5692], ["Si", 0.501, 0.3342, 0.5692], ["Si", 0.6674, 0.6671, 0.5698], ["Si", 0.8337, 0.0002, 0.5694], ["Si", 0.6675, 0.1672, 0.5695], ["Si", 0.8332, 0.5003, 0.5697], ["Si", 0.9999, 0.8327, 0.5691], ["Si", 0.9999, 0.3337, 0.5698], ["C", 0.1667, 0.5, 0.5548], ["C", 0.3333, 0.8333, 0.5548], ["C", 0.1667, 1.0, 0.5548], ["C", 0.3333, 0.3333, 0.5548], ["C", 0.5, 0.6667, 0.5548], ["C", 0.5, 0.1667, 0.5548], ["C", 0.6667, 0.5, 0.5548], ["C", 0.8333, 0.8333, 0.5548], ["C", 0.6667, 1.0, 0.5548], ["C", 0.8333, 0.3333, 0.5548], ["C", 0.0, 0.6667, 0.5548], ["C", 0.0, 0.1667, 0.5548], ["Si", 0.1667, 0.5, 0.5115], ["Si", 0.3333, 0.8333, 0.5115], ["Si", 0.1667, 1.0, 0.5115], ["Si", 0.3333, 0.3333, 0.5115], ["Si", 0.5, 0.6667, 0.5115], ["Si", 0.5, 0.1667, 0.5115], ["Si", 0.6667, 0.5, 0.5115], ["Si", 0.8333, 0.8333, 0.5115], ["Si", 0.6667, 1.0, 0.5115], ["Si", 0.8333, 0.3333, 0.5115], ["Si", 0.0, 0.6667, 0.5115], ["Si", 0.0, 0.1667, 0.5115], ["C", 0.1667, 0.6667, 0.497], ["C", 0.3333, 0.0, 0.497], ["C", 0.1667, 0.1667, 0.497], ["C", 0.3333, 0.5, 0.497], ["C", 0.5, 0.8333, 0.497], ["C", 0.5, 0.3333, 0.497], ["C", 0.6667, 0.6667, 0.497], ["C", 0.8333, 0.0, 0.497], ["C", 0.6667, 0.1667, 0.497], ["C", 0.8333, 0.5, 0.497], ["C", 0.0, 0.8333, 0.497], ["C", 0.0, 0.3333, 0.497], ["Si", 0.1667, 0.6667, 0.4539], ["Si", 0.3333, 0.0, 0.4539], ["Si", 0.1667, 0.1667, 0.4539], ["Si", 0.3333, 0.5, 0.4539], ["Si", 0.5, 0.8333, 0.4539], ["Si", 0.5, 0.3333, 0.4539], ["Si", 0.6667, 0.6667, 0.4539], ["Si", 0.8333, 0.0, 0.4539], ["Si", 0.6667, 0.1667, 0.4539], ["Si", 0.8333, 0.5, 0.4539], ["Si", 0.0, 0.8333, 0.4539], ["Si", 0.0, 0.3333, 0.4539], ["C", 1.0, 0.5, 0.4396], ["C", 0.1667, 0.8333, 0.4396], ["C", 0.0, 0.0, 0.4396], ["C", 0.1667, 0.3333, 0.4396], ["C", 0.3333, 0.6667, 0.4396], ["C", 0.3333, 0.1667, 0.4396], ["C", 0.5, 0.5, 0.4396], ["C", 0.6667, 0.8333, 0.4396], ["C", 0.5, 1.0, 0.4396], ["C", 0.6667, 0.3333, 0.4396], ["C", 0.8333, 0.6667, 0.4396], ["C", 0.8333, 0.1667, 0.4396], ["Si", 1.0, 0.5, 0.3963], ["Si", 0.1667, 0.8333, 0.3963], ["Si", 0.0, 0.0, 0.3963], ["Si", 0.1667, 0.3333, 0.3963], ["Si", 0.3333, 0.6667, 0.3963], ["Si", 0.3333, 0.1667, 0.3963], ["Si", 0.5, 0.5, 0.3963], ["Si", 0.6667, 0.8333, 0.3963], ["Si", 0.5, 1.0, 0.3963], ["Si", 0.6667, 0.3333, 0.3963], ["Si", 0.8333, 0.6667, 0.3963], ["Si", 0.8333, 0.1667, 0.3963], ["C", 0.1667, 0.6667, 0.3819], ["C", 0.3333, 0.0, 0.3819], ["C", 0.1667, 0.1667, 0.3819], ["C", 0.3333, 0.5, 0.3819], ["C", 0.5, 0.8333, 0.3819], ["C", 0.5, 0.3333, 0.3819], ["C", 0.6667, 0.6667, 0.3819], ["C", 0.8333, 0.0, 0.3819], ["C", 0.6667, 0.1667, 0.3819], ["C", 0.8333, 0.5, 0.3819], ["C", 0.0, 0.8333, 0.3819], ["C", 0.0, 0.3333, 0.3819], ["H", 0.1667, 0.6667, 0.3574], ["H", 0.3333, 0.0, 0.3574], ["H", 0.1667, 0.1667, 0.3574], ["H", 0.3333, 0.5, 0.3574], ["H", 0.5, 0.8333, 0.3574], ["H", 0.5, 0.3333, 0.3574], ["H", 0.6667, 0.6667, 0.3574], ["H", 0.8333, 0.0, 0.3574], ["H", 0.6667, 0.1667, 0.3574], ["H", 0.8333, 0.5, 0.3574], ["H", 0.0, 0.8333, 0.3574], ["H", 0.0, 0.3333, 0.3574], ["Si", 0.9981, 0.4954, 0.0002], ["Si", 0.1659, 0.8316, 0.9992], ["Si", 0.9976, 0.9972, 0.9991], ["Si", 0.1611, 0.3301, 0.9988], ["Si", 0.3304, 0.664, 0.9997], ["Si", 0.3316, 0.1648, 0.9984], ["Si", 0.494, 0.4954, 0.9986], ["Si", 0.6631, 0.8304, 0.0002], ["Si", 0.4945, 0.9964, 0.0006], ["Si", 0.6629, 0.3316, 0.9998], ["Si", 0.8293, 0.6663, 0.0004], ["Si", 0.8267, 0.1614, 0.0011], ["C", 0.1642, 0.6642, 0.0138], ["C", 0.3298, 0.9987, 0.0143], ["C", 0.1646, 0.165, 0.013], ["C", 0.329, 0.4968, 0.0134], ["C", 0.4968, 0.8307, 0.0142], ["C", 0.4971, 0.3314, 0.0136], ["C", 0.6613, 0.6625, 0.0139], ["C", 0.8312, 0.9969, 0.0143], ["C", 0.6618, 0.1647, 0.0143], ["C", 0.8312, 0.4987, 0.0137], ["C", 0.9984, 0.8313, 0.0137], ["C", 0.9959, 0.3289, 0.0144], ["Si", 0.1663, 0.6663, 0.0572], ["Si", 0.3325, 1.0, 0.0573], ["Si", 0.1663, 0.1663, 0.0568], ["Si", 0.3325, 0.4993, 0.0571], ["Si", 0.4994, 0.8327, 0.0574], ["Si", 0.4993, 0.3328, 0.0571], ["Si", 0.6653, 0.6655, 0.0573], ["Si", 0.8333, 0.9994, 0.0574], ["Si", 0.6655, 0.1664, 0.0576], ["Si", 0.8329, 0.4997, 0.0573], ["Si", 0.0, 0.8331, 0.0572], ["Si", 0.9996, 0.3325, 0.0575], ["C", 0.1667, 0.5, 0.0718], ["C", 0.3333, 0.8333, 0.0718], ["C", 0.1667, 1.0, 0.0718], ["C", 0.3333, 0.3333, 0.0718], ["C", 0.5, 0.6667, 0.0718], ["C", 0.5, 0.1667, 0.0718], ["C", 0.6667, 0.5, 0.0718], ["C", 0.8333, 0.8333, 0.0718], ["C", 0.6667, 1.0, 0.0718], ["C", 0.8333, 0.3333, 0.0718], ["C", 0.0, 0.6667, 0.0718], ["C", 0.0, 0.1667, 0.0718], ["Si", 0.1667, 0.5, 0.1151], ["Si", 0.3333, 0.8333, 0.1151], ["Si", 0.1667, 1.0, 0.1151], ["Si", 0.3333, 0.3333, 0.1151], ["Si", 0.5, 0.6667, 0.1151], ["Si", 0.5, 0.1667, 0.1151], ["Si", 0.6667, 0.5, 0.1151], ["Si", 0.8333, 0.8333, 0.1151], ["Si", 0.6667, 1.0, 0.1151], ["Si", 0.8333, 0.3333, 0.1151], ["Si", 0.0, 0.6667, 0.1151], ["Si", 0.0, 0.1667, 0.1151], ["C", 0.1667, 0.6667, 0.1296], ["C", 0.3333, 0.0, 0.1296], ["C", 0.1667, 0.1667, 0.1296], ["C", 0.3333, 0.5, 0.1296], ["C", 0.5, 0.8333, 0.1296], ["C", 0.5, 0.3333, 0.1296], ["C", 0.6667, 0.6667, 0.1296], ["C", 0.8333, 0.0, 0.1296], ["C", 0.6667, 0.1667, 0.1296], ["C", 0.8333, 0.5, 0.1296], ["C", 0.0, 0.8333, 0.1296], ["C", 0.0, 0.3333, 0.1296], ["Si", 0.1667, 0.6667, 0.1727], ["Si", 0.3333, 0.0, 0.1727], ["Si", 0.1667, 0.1667, 0.1727], ["Si", 0.3333, 0.5, 0.1727], ["Si", 0.5, 0.8333, 0.1727], ["Si", 0.5, 0.3333, 0.1727], ["Si", 0.6667, 0.6667, 0.1727], ["Si", 0.8333, 0.0, 0.1727], ["Si", 0.6667, 0.1667, 0.1727], ["Si", 0.8333, 0.5, 0.1727], ["Si", 0.0, 0.8333, 0.1727], ["Si", 0.0, 0.3333, 0.1727], ["C", 1.0, 0.5, 0.187], ["C", 0.1667, 0.8333, 0.187], ["C", 0.0, 0.0, 0.187], ["C", 0.1667, 0.3333, 0.187], ["C", 0.3333, 0.6667, 0.187], ["C", 0.3333, 0.1667, 0.187], ["C", 0.5, 0.5, 0.187], ["C", 0.6667, 0.8333, 0.187], ["C", 0.5, 1.0, 0.187], ["C", 0.6667, 0.3333, 0.187], ["C", 0.8333, 0.6667, 0.187], ["C", 0.8333, 0.1667, 0.187], ["Si", 1.0, 0.5, 0.2303], ["Si", 0.1667, 0.8333, 0.2303], ["Si", 0.0, 0.0, 0.2303], ["Si", 0.1667, 0.3333, 0.2303], ["Si", 0.3333, 0.6667, 0.2303], ["Si", 0.3333, 0.1667, 0.2303], ["Si", 0.5, 0.5, 0.2303], ["Si", 0.6667, 0.8333, 0.2303], ["Si", 0.5, 1.0, 0.2303], ["Si", 0.6667, 0.3333, 0.2303], ["Si", 0.8333, 0.6667, 0.2303], ["Si", 0.8333, 0.1667, 0.2303], ["C", 0.1667, 0.6667, 0.2447], ["C", 0.3333, 0.0, 0.2447], ["C", 0.1667, 0.1667, 0.2447], ["C", 0.3333, 0.5, 0.2447], ["C", 0.5, 0.8333, 0.2447], ["C", 0.5, 0.3333, 0.2447], ["C", 0.6667, 0.6667, 0.2447], ["C", 0.8333, 0.0, 0.2447], ["C", 0.6667, 0.1667, 0.2447], ["C", 0.8333, 0.5, 0.2447], ["C", 0.0, 0.8333, 0.2447], ["C", 0.0, 0.3333, 0.2447], ["H", 0.1667, 0.6667, 0.2692], ["H", 0.3333, 0.0, 0.2692], ["H", 0.1667, 0.1667, 0.2692], ["H", 0.3333, 0.5, 0.2692], ["H", 0.5, 0.8333, 0.2692], ["H", 0.5, 0.3333, 0.2692], ["H", 0.6667, 0.6667, 0.2692], ["H", 0.8333, 0.0, 0.2692], ["H", 0.6667, 0.1667, 0.2692], ["H", 0.8333, 0.5, 0.2692], ["H", 0.0, 0.8333, 0.2692], ["H", 0.0, 0.3333, 0.2692], ["O", 0.4966, 0.4736, 0.7801], ["Zr", 0.9611, 0.7206, 0.8696], ["O", 0.5829, 0.2295, 0.8434], ["O", 0.6642, 0.3364, 0.9614], ["O", 0.1877, 0.4472, 0.838], ["O", 0.6777, 0.8495, 0.665], ["Zr", 0.7174, 0.2173, 0.7569], ["O", 0.1606, 0.8647, 0.795], ["O", 0.3127, 0.6697, 0.8994], ["O", 0.9729, 0.561, 0.8975], ["Mg", 0.6398, 0.138, 0.9359], ["O", 0.1839, 0.8507, 0.6636], ["O", 0.8497, 0.6762, 0.6665], ["Zr", 0.4638, 0.2937, 0.8077], ["O", 0.1253, 0.7018, 0.8482], ["O", 0.4168, 0.939, 0.8465], ["O", 0.412, 0.7037, 0.8347], ["O", 0.8531, 0.3973, 0.7315], ["O", 0.1946, 0.5458, 0.7175], ["Zr", 0.066, 0.4635, 0.7556], ["Zr", 0.8047, 0.4943, 0.6955], ["O", 0.9932, 0.0819, 0.7133], ["Zr", 0.2509, 0.2953, 0.8671], ["Zr", 0.283, 0.9938, 0.7562], ["Zr", 0.1043, 0.1773, 0.7531], ["O", 0.6703, 0.3356, 0.6657], ["O", 0.9472, 0.8691, 0.8434], ["Zr", 0.469, 0.3335, 0.9277], ["O", 0.2702, 0.1646, 0.9013], ["O", 0.1791, 0.8381, 0.9615], ["O", 0.5075, 0.1485, 0.7335], ["O", 0.008, 0.687, 0.715], ["O", 0.0063, 0.9902, 0.6639], ["Zr", 0.8493, 0.5161, 0.9373], ["O", 0.9515, 0.2466, 0.7514], ["O", 0.9148, 0.3531, 0.8533], ["O", 0.6631, 0.5064, 0.7216], ["O", 0.3291, 0.6651, 0.9618], ["Mg", 0.3116, 0.5077, 0.933], ["O", 0.9965, 0.9899, 0.9613], ["O", 0.9043, 0.0544, 0.9102], ["O", 0.4897, 0.5028, 0.6644], ["O", 0.3344, 0.1664, 0.9606], ["O", 0.2776, 0.6595, 0.7779], ["Zr", 0.7838, 0.9982, 0.6969], ["Mg", 0.8185, 0.5109, 0.8024], ["O", 0.002, 0.5224, 0.6656], ["Zr", 0.8109, 0.8497, 0.9311], ["O", 0.9562, 0.8065, 0.9099], ["Zr", 0.9773, 0.8852, 0.7969], ["Zr", 0.1775, 0.6901, 0.6909], ["O", 0.6898, 0.4742, 0.9074], ["O", 0.7971, 0.8154, 0.7213], ["O", 0.6687, 0.8292, 0.9629], ["O", 0.3423, 0.1745, 0.6631], ["Zr", 0.1232, 0.5266, 0.8728], ["O", 0.3998, 0.4375, 0.9011], ["Zr", 0.3403, 0.8288, 0.9324], ["Mg", 0.6071, 0.0643, 0.8237], ["O", 0.9915, 0.4846, 0.9626], ["Zr", 0.9899, 0.8659, 0.7037], ["O", 0.5032, 0.9998, 0.6635], ["Zr", 0.475, 0.8183, 0.75], ["Mg", 0.159, 0.9908, 0.9341], ["O", 0.49, 0.6631, 0.7243], ["Zr", 0.2864, 0.7912, 0.8153], ["Zr", 0.3484, 0.4973, 0.695], ["O", 0.561, 0.7427, 0.7803], ["O", 0.5253, 0.9498, 0.907], ["O", 0.2462, 0.9064, 0.9029], ["O", 0.1754, 0.3731, 0.7819], ["O", 0.2633, 0.318, 0.7211], ["O", 0.3061, 0.1544, 0.8425], ["O", 0.686, 0.7901, 0.893], ["O", 0.4772, 0.4813, 0.961], ["O", 0.1313, 0.3774, 0.9009], ["Zr", 0.3747, 0.5452, 0.803], ["O", 0.2228, 0.027, 0.7113], ["O", 0.8187, 0.2951, 0.9141], ["Zr", 0.3826, 0.0735, 0.8752], ["O", 0.0617, 0.9487, 0.7528], ["O", 0.0404, 0.1767, 0.851], ["O", 0.184, 0.3415, 0.664], ["O", 0.415, 0.4218, 0.8348], ["Zr", 0.6506, 0.6392, 0.751], ["Zr", 0.9699, 0.2435, 0.9304], ["O", 0.8145, 0.1553, 0.9638], ["O", 0.772, 0.1659, 0.7972], ["O", 0.3224, 0.6545, 0.6641], ["O", 0.5404, 0.2067, 0.904], ["O", 0.8326, 0.1538, 0.6658], ["O", 0.3059, 0.1704, 0.7767], ["O", 0.8191, 0.6881, 0.783], ["O", 0.9885, 0.0796, 0.7937], ["O", 0.4881, 0.9918, 0.9631], ["O", 0.3305, 0.8589, 0.7215], ["Mg", 0.1722, 0.1735, 0.6854], ["O", 0.1509, 0.3324, 0.9609], ["Zr", 0.5346, 0.8234, 0.8733], ["Zr", 0.7427, 0.3574, 0.8741], ["Zr", 0.4192, 0.0774, 0.6924], ["O", 0.4412, 0.955, 0.7831], ["O", 0.8258, 0.667, 0.9623], ["O", 0.8039, 0.5437, 0.8474], ["O", 0.9728, 0.4678, 0.7938], ["Mg", 0.8735, 0.9917, 0.8657], ["Zr", 0.9835, 0.2688, 0.8166], ["O", 0.6492, 0.3302, 0.785], ["O", 0.6953, 0.9815, 0.8503], ["O", 0.6583, 0.0044, 0.7324]]}, "definitions": "The barrier for holes is the channel's valence edge less the insulator's, and that for electrons is the insulator's conduction edge less the channel's. By our own rule, the glass's valence edge passes over one filled level for every 20 anions, which in oxides usually puts it 0.2 to 0.7 eV under the highest, and with nitrogen can put it further. Its conduction edge passes over up to as many empty levels that are spread over fewer than ten atoms.", "run_times": ["r²SCAN and HSE06 on the channel's crystal (8 atoms): 8 s on 16 vCPUs (Intel Xeon).", "melt, quench and vibrations of the glass with PET-MAD, 6 runs (98 atoms): 1,348 to 2,539 s each on 4 vCPUs (AMD EPYC).", "r²SCAN relaxation of the glass in the DFT code, 6 runs (98 atoms): 128 to 372 s each on 16 vCPUs (AMD EPYC, Intel Xeon).", "levels of the glass in the DFT code, once with HSE06 and twice with dielectric-dependent PBE0, 6 runs (98 atoms): 221 to 658 s each on 16 vCPUs (AMD EPYC, Intel Xeon).", "melt and quench of the insulator on the channel with PET-MAD, 10 runs (278 atoms): 1,064 to 1,774 s each on 16 vCPUs (AMD EPYC).", "r²SCAN relaxation of the stack in the DFT code, 10 runs (374 atoms): 166 to 396 s each on 16 vCPUs (AMD EPYC, Intel Xeon)."]}